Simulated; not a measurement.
{"material": "Tl(0001) on Pt-ended PtCoO₂(0001) (delafossite structure)", "family": "metal films on metallic oxides", "design": {"metal": "Tl(0001)", "substrate": "PtCoO2(0001):Pt"}, "interface": "Tl(0001) on Pt-ended PtCoO₂(0001) (delafossite structure)", "metal_structure": "hcp", "model": "A clean film on a clean face, at 0 K. It is strained to a common cell with at least six of its atoms to a layer, and never to a smaller one or a multiple of that, even where the two lattices match, so it usually meets the face at many different sites. The work of adhesion is the work to part them, or twice the metal's surface energy if that is less. The contact angle follows from it by the Young–Dupré equation.", "method": "r²SCAN+rVV10 with PAW at 450 eV, in the DFT code. The learned potential PET-MAD searched for the face's reconstruction and the film's placing, and DFT relaxed the lowest that it found, with the ceramic's lower half held and the film's outer layers rigid. There is no dipole correction. Each material's crystal and surface energy, and an insulator's band edges, were calculated once beforehand, and aren't among this design's timed runs.", "check_against_measurements": {"summary": "No measurement of wetting was found for these crystals, so the values are unchecked. On insulating oxides and halides, the same method's changes were 0.73 J/m² off, against 0.84 for predicting none.", "properties": {}}, "warnings": ["This face's ending names its highest atoms, or an ionic crystal's highest cation, which needn't make up its whole outer plane."], "caution": "Some of these results are doubtful; see the notes after them.", "work_of_adhesion_J_per_m2": 0.94, "work_to_part_J_per_m2": 3.48, "work_to_part_before_sides_relax_J_per_m2": 3.6, "work_to_part_by_PET_MAD_J_per_m2": 2.67, "given_back_as_sides_relax_J_per_m2": {"film": 0.05, "ceramic": 0.07}, "contact_angle_degrees": 0, "metal_surface_energy_J_per_m2": 0.47, "ceramic_surface_energy_mean_of_both_faces_J_per_m2": 2.87, "first_layer_above_highest_ceramic_atom_angstrom": 2.33, "first_layer_to_nearest_ceramic_atom": {"Tl–Pt": {"least_angstrom": 2.63, "mean_angstrom": 2.69, "film_atoms": 9, "film_atoms_near_the_least": 9, "near_means_within_angstrom": 0.35}, "Tl–O": {"least_angstrom": 4.68, "mean_angstrom": 4.71, "film_atoms": 9, "film_atoms_near_the_least": 9, "near_means_within_angstrom": 0.35}, "Tl–Co": {"least_angstrom": 5.46, "mean_angstrom": 5.59, "film_atoms": 9, "film_atoms_near_the_least": 9, "near_means_within_angstrom": 0.35}}, "in_the_top_angstrom_of_a_cell_of_the_bare_face": "1 Pt", "area_angstrom2": 89.0, "film_principal_strains": [-0.0316, -0.0316], "angle_as_laid_between_film_shortest_in_plane_bond_and_face_shortest_repeat_degrees": 13.9, "k_mesh": [3, 3, 1], "crystals": ["PtCoO₂ is indexed in R-3m, with a = 2.811 Å, c = 17.763 Å, as DFT relaxed it. It started from the Materials Project's entry mp-19210, which PET-MAD relaxed first."], "structure_relaxed_by_PET_MAD": {"cell_angstrom": [[-9.84, 2.435, 0.0], [-7.028, -7.304, 0.0], [0.0, 0.0, 32.114]], "elements": ["Pt", "Pt", "Pt", "Pt", "Pt", "Pt", "Pt", "Pt", "Pt", "Pt", "Pt", "Pt", "Pt", "O", "O", "O", "O", "O", "O", "O", "O", "O", "O", "O", "O", "O", "Co", "Co", "Co", "Co", "Co", "Co", "Co", "Co", "Co", "Co", "Co", "Co", "Co", "O", "O", "O", "O", "O", "O", "O", "O", "O", "O", "O", "O", "O", "Pt", "Pt", "Pt", "Pt", "Pt", "Pt", "Pt", "Pt", "Pt", "Pt", "Pt", "Pt", "Pt", "O", "O", "O", "O", "O", "O", "O", "O", "O", "O", "O", "O", "O", "Co", "Co", "Co", "Co", "Co", "Co", "Co", "Co", "Co", "Co", "Co", "Co", "Co", "O", "O", "O", "O", "O", "O", "O", "O", "O", "O", "O", "O", "O", "Tl", "Tl", "Tl", "Tl", "Tl", "Tl", "Tl", "Tl", "Tl", "Tl", "Tl", "Tl", "Tl", "Tl", "Tl", "Tl", "Tl", "Tl", "Tl", "Tl", "Tl", "Tl", "Tl", "Tl", "Tl", "Tl", "Tl", "Tl", "Tl", "Tl", "Tl", "Tl", "Tl", "Tl", "Tl", "Tl"], "positions_angstrom": [[-12.642, -5.671, 15.481], [-11.253, -3.243, 15.42], [-9.87, -0.811, 15.444], [-9.841, -5.672, 15.493], [-8.452, -3.223, 15.478], [-7.046, -0.807, 15.547], [-7.028, -5.678, 15.541], [-5.62, -3.262, 15.487], [-4.231, -0.822, 15.501], [-14.039, -3.25, 15.439], [-12.658, -0.821, 15.424], [-1.426, -0.826, 15.492], [-8.438, 1.625, 15.496], [-12.639, -5.678, 13.3], [-11.239, -3.238, 13.286], [-9.848, -0.8, 13.292], [-9.836, -5.673, 13.303], [-8.435, -3.234, 13.301], [-7.031, -0.805, 13.305], [-7.025, -5.68, 13.306], [-5.625, -3.25, 13.301], [-4.22, -0.816, 13.303], [-14.048, -3.252, 13.291], [-12.659, -0.816, 13.286], [-1.415, -0.811, 13.3], [-8.432, 1.626, 13.304], [-14.054, -4.872, 12.349], [-12.652, -2.435, 12.335], [-11.25, 0.006, 12.342], [-11.24, -4.868, 12.346], [-9.837, -2.427, 12.341], [-8.433, 0.006, 12.352], [-8.431, -4.866, 12.356], [-7.029, -2.428, 12.355], [-5.624, 0.001, 12.356], [-5.626, -4.871, 12.351], [-4.224, -2.434, 12.347], [-2.815, 0.003, 12.354], [-9.842, 2.439, 12.357], [-7.027, 0.812, 11.381], [-12.648, -4.06, 11.376], [-11.245, -1.618, 11.374], [-4.217, 0.814, 11.381], [-9.834, -4.053, 11.379], [-8.431, -1.616, 11.38], [-8.434, -6.489, 11.384], [-7.027, -4.054, 11.382], [-5.625, -1.62, 11.381], [-15.462, -4.06, 11.382], [-4.22, -4.058, 11.377], [-2.817, -1.618, 11.379], [-9.841, 0.817, 11.381], [-7.028, 0.812, 9.377], [-12.651, -4.058, 9.377], [-11.245, -1.623, 9.377], [-4.217, 0.812, 9.377], [-9.84, -4.058, 9.377], [-8.434, -1.623, 9.377], [-8.434, -6.492, 9.377], [-7.028, -4.058, 9.377], [-5.623, -1.623, 9.377], [-15.462, -4.058, 9.377], [-4.217, -4.058, 9.377], [-2.811, -1.623, 9.377], [-9.84, 0.812, 9.377], [-7.025, 0.808, 7.394], [-12.648, -4.061, 7.394], [-11.242, -1.626, 7.394], [-4.214, 0.808, 7.394], [-9.836, -4.061, 7.394], [-8.431, -1.626, 7.394], [-8.431, -6.496, 7.394], [-7.025, -4.061, 7.394], [-5.619, -1.626, 7.394], [-15.459, -4.061, 7.394], [-4.214, -4.061, 7.394], [-2.808, -1.626, 7.394], [-9.836, 0.808, 7.394], [-12.647, -5.685, 6.388], [-11.241, -3.25, 6.388], [-9.836, -0.816, 6.388], [-9.836, -5.685, 6.388], [-8.43, -3.25, 6.388], [-7.024, -0.816, 6.388], [-7.024, -5.685, 6.388], [-5.619, -3.25, 6.388], [-4.213, -0.816, 6.388], [-14.053, -3.25, 6.388], [-12.647, -0.816, 6.388], [-1.402, -0.816, 6.388], [-8.43, 1.619, 6.388], [-14.053, -4.874, 5.5], [-12.647, -2.439, 5.5], [-11.241, -0.004, 5.5], [-11.241, -4.874, 5.5], [-9.836, -2.439, 5.5], [-8.43, -0.004, 5.5], [-8.43, -4.874, 5.5], [-7.024, -2.439, 5.5], [-5.619, -0.004, 5.5], [-5.619, -4.874, 5.5], [-4.213, -2.439, 5.5], [-2.807, -0.004, 5.5], [-9.836, 2.431, 5.5], [-19.231, -7.596, 17.972], [-16.993, -5.206, 17.856], [-21.887, -9.922, 17.898], [-16.015, -8.666, 17.904], [-13.894, -6.083, 17.869], [-18.673, -10.997, 17.994], [-22.623, -6.777, 17.872], [-20.376, -4.446, 17.878], [-25.149, -9.404, 17.864], [-21.292, -8.208, 20.881], [-18.923, -5.781, 20.833], [-23.63, -10.642, 20.785], [-17.984, -9.021, 20.935], [-15.641, -6.578, 20.821], [-20.349, -11.455, 20.889], [-24.563, -7.402, 20.838], [-22.215, -4.97, 20.83], [-26.901, -9.855, 20.847], [-19.425, -7.668, 23.856], [-17.083, -5.234, 23.856], [-21.768, -10.103, 23.856], [-16.145, -8.48, 23.856], [-13.803, -6.045, 23.856], [-18.488, -10.915, 23.856], [-22.705, -6.857, 23.856], [-20.363, -4.422, 23.856], [-25.048, -9.291, 23.856], [-21.3, -8.209, 26.614], [-18.957, -5.775, 26.614], [-23.642, -10.644, 26.614], [-18.02, -9.021, 26.614], [-15.677, -6.586, 26.614], [-20.363, -11.456, 26.614], [-24.58, -7.398, 26.614], [-22.237, -4.963, 26.614], [-26.922, -9.832, 26.614]]}, "structure_relaxed_by_DFT": {"cell_angstrom": [[-9.84, 2.435, 0.0], [-7.028, -7.304, 0.0], [0.0, 0.0, 32.114]], "elements": ["Pt", "Pt", "Pt", "Pt", "Pt", "Pt", "Pt", "Pt", "Pt", "Pt", "Pt", "Pt", "Pt", "O", "O", "O", "O", "O", "O", "O", "O", "O", "O", "O", "O", "O", "Co", "Co", "Co", "Co", "Co", "Co", "Co", "Co", "Co", "Co", "Co", "Co", "Co", "O", "O", "O", "O", "O", "O", "O", "O", "O", "O", "O", "O", "O", "Pt", "Pt", "Pt", "Pt", "Pt", "Pt", "Pt", "Pt", "Pt", "Pt", "Pt", "Pt", "Pt", "O", "O", "O", "O", "O", "O", "O", "O", "O", "O", "O", "O", "O", "Co", "Co", "Co", "Co", "Co", "Co", "Co", "Co", "Co", "Co", "Co", "Co", "Co", "O", "O", "O", "O", "O", "O", "O", "O", "O", "O", "O", "O", "O", "Tl", "Tl", "Tl", "Tl", "Tl", "Tl", "Tl", "Tl", "Tl", "Tl", "Tl", "Tl", "Tl", "Tl", "Tl", "Tl", "Tl", "Tl", "Tl", "Tl", "Tl", "Tl", "Tl", "Tl", "Tl", "Tl", "Tl", "Tl", "Tl", "Tl", "Tl", "Tl", "Tl", "Tl", "Tl", "Tl"], "positions_angstrom": [[-12.622, -5.66, 15.491], [-11.238, -3.238, 15.42], [-9.869, -0.798, 15.438], [-9.82, -5.674, 15.48], [-8.451, -3.219, 15.472], [-7.04, -0.804, 15.527], [-7.021, -5.683, 15.525], [-5.617, -3.278, 15.476], [-4.222, -0.827, 15.49], [-14.027, -3.251, 15.439], [-12.655, -0.824, 15.42], [-1.423, -0.833, 15.484], [-8.432, 1.634, 15.483], [-12.642, -5.678, 13.313], [-11.238, -3.238, 13.293], [-9.846, -0.802, 13.299], [-9.837, -5.674, 13.316], [-8.432, -3.235, 13.311], [-7.03, -0.806, 13.325], [-7.025, -5.68, 13.324], [-5.623, -3.248, 13.312], [-4.221, -0.814, 13.317], [-14.048, -3.252, 13.3], [-12.659, -0.815, 13.293], [-1.414, -0.81, 13.315], [-8.432, 1.624, 13.316], [-14.053, -4.873, 12.355], [-12.65, -2.435, 12.342], [-11.249, 0.006, 12.348], [-11.241, -4.869, 12.352], [-9.835, -2.428, 12.347], [-8.431, 0.005, 12.358], [-8.43, -4.866, 12.362], [-7.027, -2.428, 12.36], [-5.623, 0.002, 12.363], [-5.624, -4.871, 12.357], [-4.223, -2.433, 12.352], [-2.814, 0.004, 12.36], [-9.841, 2.438, 12.363], [-7.026, 0.811, 11.382], [-12.65, -4.061, 11.376], [-11.244, -1.618, 11.374], [-4.218, 0.812, 11.382], [-9.834, -4.056, 11.379], [-8.428, -1.616, 11.38], [-8.434, -6.489, 11.385], [-7.027, -4.054, 11.383], [-5.626, -1.618, 11.382], [-15.464, -4.06, 11.383], [-4.222, -4.057, 11.377], [-2.817, -1.617, 11.379], [-9.839, 0.817, 11.381], [-7.028, 0.812, 9.377], [-12.651, -4.058, 9.377], [-11.245, -1.623, 9.377], [-4.217, 0.812, 9.377], [-9.84, -4.058, 9.377], [-8.434, -1.623, 9.377], [-8.434, -6.492, 9.377], [-7.028, -4.058, 9.377], [-5.623, -1.623, 9.377], [-15.462, -4.058, 9.377], [-4.217, -4.058, 9.377], [-2.811, -1.623, 9.377], [-9.84, 0.812, 9.377], [-7.025, 0.808, 7.394], [-12.648, -4.061, 7.394], [-11.242, -1.626, 7.394], [-4.214, 0.808, 7.394], [-9.836, -4.061, 7.394], [-8.431, -1.626, 7.394], [-8.431, -6.496, 7.394], [-7.025, -4.061, 7.394], [-5.619, -1.626, 7.394], [-15.459, -4.061, 7.394], [-4.214, -4.061, 7.394], [-2.808, -1.626, 7.394], [-9.836, 0.808, 7.394], [-12.647, -5.685, 6.388], [-11.241, -3.25, 6.388], [-9.836, -0.816, 6.388], [-9.836, -5.685, 6.388], [-8.43, -3.25, 6.388], [-7.024, -0.816, 6.388], [-7.024, -5.685, 6.388], [-5.619, -3.25, 6.388], [-4.213, -0.816, 6.388], [-14.053, -3.25, 6.388], [-12.647, -0.816, 6.388], [-1.402, -0.816, 6.388], [-8.43, 1.619, 6.388], [-14.053, -4.874, 5.5], [-12.647, -2.439, 5.5], [-11.241, -0.004, 5.5], [-11.241, -4.874, 5.5], [-9.836, -2.439, 5.5], [-8.43, -0.004, 5.5], [-8.43, -4.874, 5.5], [-7.024, -2.439, 5.5], [-5.619, -0.004, 5.5], [-5.619, -4.874, 5.5], [-4.213, -2.439, 5.5], [-2.807, -0.004, 5.5], [-9.836, 2.431, 5.5], [-19.137, -7.558, 17.928], [-16.967, -5.176, 17.812], [-21.924, -9.848, 17.85], [-16.003, -8.779, 17.846], [-13.958, -6.134, 17.82], [-18.816, -11.001, 17.949], [-22.582, -6.749, 17.814], [-20.414, -4.42, 17.841], [-25.208, -9.453, 17.817], [-21.289, -8.193, 20.795], [-18.89, -5.792, 20.759], [-23.628, -10.627, 20.703], [-17.979, -9.025, 20.844], [-15.622, -6.568, 20.738], [-20.347, -11.431, 20.808], [-24.579, -7.407, 20.73], [-22.208, -4.973, 20.732], [-26.91, -9.874, 20.777], [-19.424, -7.669, 23.758], [-17.082, -5.234, 23.758], [-21.767, -10.103, 23.758], [-16.145, -8.48, 23.758], [-13.802, -6.046, 23.758], [-18.487, -10.915, 23.758], [-22.704, -6.857, 23.758], [-20.362, -4.422, 23.758], [-25.047, -9.292, 23.758], [-21.299, -8.21, 26.516], [-18.956, -5.775, 26.516], [-23.642, -10.644, 26.516], [-18.019, -9.021, 26.516], [-15.676, -6.587, 26.516], [-20.362, -11.456, 26.516], [-24.579, -7.398, 26.516], [-22.236, -4.963, 26.516], [-26.922, -9.833, 26.516]]}, "work_of_adhesion_is_capped": "The calculated work to part is larger than the metal's own work of cohesion, so the work of adhesion is the latter. The work to part is the interface's, and a margin of under about 0.1 J/m² doesn't settle which would break first.", "notes_on_the_results": {"known_limit": "The work to part is the strained film's, while the metal's surface energy is the unstrained one. The contact angle, the cap on the work of adhesion and any interface energy therefore mix the two, and may be biased where the strain changes the film's area by over 5%, as it does in this cell. The size of that bias wasn't calculated. There is no Hubbard U, and no spin unless the metal is a magnet, so the oxide's metal ions at the cut face may be poorly described. "}, "run_times": ["search of a film's placings with PET-MAD (140 atoms): 71 s on 16 vCPUs (AMD EPYC).", "r²SCAN+rVV10 relaxation of a slab, 5 runs (36 to 140 atoms): 23 to 409 s each on 16 vCPUs (AMD EPYC)."]}